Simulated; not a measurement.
{"formula": "KNa3Pa2S6", "space_group": "C2/m", "property": "relaxed structure and formation energy", "method": {"name": "r²SCAN", "program": "dft", "known_error": "On compounds of Pa to Cm in our tests, with or without rVV10, it missed over 50 measured formation enthalpies by 0.07 to 0.08 eV per atom and 147 volumes by 2.2% on average. Its competing phases and elements may have used any of our builds. Put on one zero, their energies agreed within 0.13 meV per atom in nine of ten, but about one magnetic run in fifty ended in another state."}, "notes": ["A learned potential took the relaxation's first steps, and DFT finished it. No distortion of lower symmetry was looked for, except any that an order of spins or orbitals brings, so the crystal may be unstable against one.", "The values with spin–orbit coupling rest on a further run, with no atom moved and the spins started along c. All the others leave it out. With Pa to Cm we haven't tested the coupling's effect on the formation energy against measurement, and it can differ much between functionals and between programs.", "The hull is built from a list of measured and predicted phases of these elements, in the same method. Most of those were relaxed by a learned potential and then loosely by DFT, which in a few left the potential's cell as it was.", "In our tests the cohesive energies of Th to Cm missed by up to 1 eV per atom.", "A label such as Na1 counts that element's sites, in the structure's order.", "The formation energy is relative to bcc K, bcc Na, tetragonal Pa and orthorhombic S₈.", "Our list of phases has no other structure of this formula, so none was compared.", "Few compounds of Pa have been made, so a missing competing phase is likelier than usual.", "A partly filled 5f shell has several states in r²SCAN, and a calculation can end in one that is up to 0.1 eV per atom above the lowest, with another gap and another ranking of the magnetic orders.", "The moments on protactinium are the spins alone, without the orbital moment, which opposes the spin and is usually as large or larger. The real moments on protactinium, and their order, may be quite different, or they may vanish.", "Protactinium has no stable isotope, so this crystal is radioactive.", "Its gap is called direct or indirect in the zone of the magnetic cell, which is twice as large as the crystal's primitive cell and folds its bands. r²SCAN puts the filled 5f levels of protactinium too high and the empty ones too low, so the real gap may be much wider than r²SCAN's.", "With spin–orbit coupling a gap in r²SCAN is usually too narrow, so it needn't be nearer the real one than the gap without.", "r²SCAN can choose the wrong magnetic order, or give one to a crystal that really has none."], "values": {"formation_energy_eV_per_atom": -1.707, "energy_above_hull_meV_per_atom": 67, "cohesive_energy_eV_per_atom": 4.59, "band_gap_eV": 0.64, "gap_is_direct": false, "least_direct_gap_eV": 0.66, "density_g_per_cm3": 4.22, "volume_Å3_per_atom": 24.98, "magnetic_order": "antiferromagnetic", "kind_of_order_is_decided_in_this_method": true, "net_moment_μB_per_formula_unit": 0.0, "formation_energy_with_spin_orbit_eV_per_atom": -1.704, "band_gap_with_spin_orbit_eV": 0.5, "dimensions_of_bonding": 3, "is_polar": false, "nearest_neighbours_Å": {"Pa–S": 2.59, "Na–S": 2.84, "K–S": 3.07}, "neighbours": {"K": "6 S (4 at 3.07 and 2 at 3.10 Å) [KS₆ octahedron, angles 80 to 100°]", "Na1": "6 S (4 at 2.84 and 2 at 3.00 Å) [NaS₆ octahedron, angles 85 to 95°]", "Na2": "6 S at 2.87 to 3.15 Å [NaS₆ octahedron, angles 82 to 101°]", "Pa": "6 S at 2.59 to 2.85 Å [PaS₆ octahedron, uneven bonds, angles 82 to 97°]", "S1": "3 Pa (2 at 2.84 and 1 at 2.85 Å) and 3 Na (1 at 3.00 and 2 at 3.10 Å)", "S2": "2 Pa at 2.76 Å, 3 Na (1 at 2.87 and 2 at 3.15 Å) and 1 K at 3.10 Å", "S3": "1 Pa at 2.59 Å, 3 Na (2 at 2.84 and 1 at 2.95 Å) and 2 K at 3.07 Å"}, "shortest_distances_of_other_pairs_Å": {"K–Na": 3.93}, "lowest_mixture_of_other_formulas": [{"formula": "Na2PaS3", "space_group": "C2/m", "share_of_atoms": 0.75, "formation_energy_eV_per_atom": -1.759, "structure_is_by_analogy": true}, {"formula": "K2PaS3", "space_group": "C2/m", "share_of_atoms": 0.25, "formation_energy_eV_per_atom": -1.816, "structure_is_from": "Alexandria"}], "energy_above_that_mixture_meV_per_atom": 67}, "structure": {"cell": {"a": 17.642, "b": 4.129, "c": 8.397, "beta": 101.39}, "sites": [["K", "2a", 0, 0, 0], ["Na", "2c", 0, 0, 0.5], ["Na", "4i", 0.3434, 0, 0.1694], ["Pa", "4i", 0.3372, 0, 0.6706], ["S", "4i", 0.1733, 0, 0.5643], ["S", "4i", 0.1779, 0, 0.1198], ["S", "4i", 0.4868, 0, 0.7246]], "relaxed_in": "r²SCAN", "before_relaxation": {"source": "a calculated one from the Alexandria database", "space_group": "C2/m", "cell": {"a": 17.72, "b": 4.062, "c": 8.47, "beta": 101.85}, "sites": [["K", "2a", 0, 0, 0], ["Na", "2c", 0, 0, 0.5], ["Na", "4i", 0.3422, 0, 0.1682], ["Pa", "4i", 0.3344, 0, 0.6648], ["S", "4i", 0.1739, 0, 0.5655], ["S", "4i", 0.1776, 0, 0.1227], ["S", "4i", 0.4836, 0, 0.7224]]}}, "notes_on_the_results": {"notes": ["Through its 6 S, Na1 shares edges with 6 Na and 4 Pa, and corners with 2 Pa. Through its 6 S, Na2 shares edges with 6 Na and 4 Pa, and corners with 5 Pa. Through its 6 S, Pa shares edges with 6 Na and 4 Pa, and corners with 6 Na. That count leaves out K.", "Spin–orbit coupling changes the gap by at most a third, and on average narrows the direct gaps by under a third of the least one, so the bands are taken not to be inverted by it."]}, "run_times": {"relaxation_and_ground_state": ["The learned potential PET-MAD, first guess at the structure, which DFT may not use (12 atoms): 8 s on 4 vCPUs (AMD EPYC).", "r²SCAN single point, 2 runs (12 atoms): 20 s (36 k-points, spin-polarised) and 25 s (160 k-points, light settings) on 4 vCPUs (Intel Xeon).", "r²SCAN single point, 15 runs (spin-polarised): from 8 s (24 atoms, 80 k-points, light settings) to 86 s (24 atoms, 75 k-points) on 16 vCPUs, summing to 7.6 min.", "r²SCAN relaxation, 2 runs (spin-polarised): 58 s (12 atoms, 160 k-points, 9 steps) and 70 s (24 atoms, 36 k-points, 8 steps) on 16 vCPUs (Intel Xeon).", "r²SCAN single point with band energies, 3 runs (24 atoms, spin-polarised): from 48 s (18 k-points, bands at 13 k-points) to 2.0 min (75 k-points, bands at 151 k-points) on 16 vCPUs (Intel Xeon), summing to 4.5 min.", "r²SCAN+SOC single point with band energies, 2 runs (24 atoms, 18 k-points): 68 s (bands at 13 k-points) and 86 s (with a search for the band edges over many further k-points) on 16 vCPUs (Intel Xeon).", "Together these used 4.5 vCPU-hours."]}}